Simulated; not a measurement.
{"formula": "MoCr2Pt8", "space_group": "C2/m", "property": "magnetic ground state among collinear orders", "method": {"name": "r²SCAN", "program": "dft", "known_error": "On metals of V to Ni other than oxides and halides in our tests, it told rightly whether a magnet has a net moment or is an antiferromagnet in 82 of 96, made strong magnets' net moments 14% too large on average, and gave moments to 13 of 22 that have no magnetic order. Its competing phases and elements may have used any of our builds. Put on one zero, their energies agreed within 0.13 meV per atom in nine of ten, but about one magnetic run in fifty ended in another state."}, "notes": ["The moments are spins alone, and a site's is that within a sphere whose radius is about 0.4 of its atom's shortest bond.", "A label such as Pt1 counts that element's sites, in the structure's order.", "The values with spin–orbit coupling rest on a further run, with no atom moved and the spins started along c. All the others leave it out.", "r²SCAN puts the magnetic metals Cr, Fe and Co too low in energy beside many of their compounds, so one that has been made can seem unstable, most of all where that element is among its competing phases.", "Plain r²SCAN's moments in the antiferromagnetic metals that we tested were about right where the measured ones are large, but 1 to 2 μB too high where those are about 2 μB or less. Plain r²SCAN also gives moments, small or large, to many metals that have no magnetic order."], "caution": "Some of these results are doubtful; see the notes after them.", "values": {"magnetic_order": "antiferromagnetic", "kind_of_order_is_decided_in_this_method": true, "net_moment_μB_per_formula_unit": 0.0, "site_moments_μB": {"Cr": [3.04, -3.04], "Pt1": [0.06, -0.06], "Pt3": [0.04, -0.04]}, "with_spin_orbit": {"sizes_of_spin_moments_μB": {"Cr": 3.04}}, "without_it_on_the_same_k_points": {"sizes_of_spin_moments_μB": {"Cr": 3.04}}, "list_of_orders": [{"order": "the ground state's order (spins opposed in all of the Cr–Cr pairs at 2.92 Å, all at 4.72 Å and all at 5.96 Å)", "energy_meV_per_magnetic_atom": -127}, {"order": "spins opposed in all of the Cr–Cr pairs at 2.92 Å, all at 4.72 Å and none at 5.96 Å", "energy_meV_per_magnetic_atom": -120}, {"order": "spins opposed in all of the Cr–Cr pairs at 2.92 Å, none at 4.72 Å and all at 5.96 Å", "energy_meV_per_magnetic_atom": -111}, {"order": "spins opposed in all of the Cr–Cr pairs at 2.92 Å, none at 4.72 Å and none at 5.96 Å", "energy_meV_per_magnetic_atom": -107}, {"order": "parallel spins", "energy_meV_per_magnetic_atom": 0}]}, "structure": {"cell": {"a": 14.026, "b": 3.927, "c": 6.222, "beta": 106.1}, "sites": [["Mo", "2a", 0, 0, 0], ["Cr", "4i", 0.2781, 0, 0.3647], ["Pt", "4i", 0.0968, 0, 0.4468], ["Pt", "4i", 0.1823, 0, 0.9181], ["Pt", "4i", 0.3639, 0, 0.8152], ["Pt", "4i", 0.4529, 0, 0.2712]], "relaxed_in": "r²SCAN", "starting_structure": "a calculated one from the Alexandria database"}, "ground_state": {"method": "r²SCAN", "program": "dft", "energy_above_hull_meV_per_atom": 40}, "notes_on_the_results": {"notes": ["By their coarse meshes of k-points, the list's energies can be several meV off.", "Spins are opposed in all of the Cr–Cr pairs at 2.84 Å and in none at 3.93 Å. The spins form alternating (110) layers, 1.7 to 2.1 Å apart.", "This is the lowest state found from 13 collinear starts. The list's distances and energies, per Cr, are from rougher runs with fewer k-points, on the structure relaxed from parallel spins. With the two compared states relaxed and with the full k-points, this state lies 142 meV per Cr below parallel spins. The list leaves out further states, from −88 up."]}}